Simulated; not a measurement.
{"formula": "MnGeI4", "space_group": "C2/m", "property": "magnetic ordering temperature, exchange couplings and magnons", "method": {"name": "r²SCAN+U+rVV10 (U = 1.7 eV on Mn) fit to collinear orders' energies, with a classical Monte Carlo", "program": "The DFT code and UppASD 6.0.2", "known_error": "On oxides and fluorides with a U it was mostly too low, and came within a quarter of the measured ordering temperature for 7 of 9 in our first test but only 1 of 11 in a second, where it gave 0.1 to 2 times the measured one, and it was far too high for a ferromagnetic iodide."}, "notes": ["These values belong to the calculated collinear order, which may well not be the real one, and another order would have others.", "The couplings are from the energies of collinear orders, with the relaxed crystal held. 18 runs were made, in cells of up to 24 atoms. The k-meshes have 12 to 36 points.", "The Curie–Weiss temperature is much rougher than an ordering temperature, and can have the wrong sign where couplings compete.", "A coupling's neighbours are the number of such pairs that an atom of its first site has, on average.", "With the same couplings, quantum spins S would have mean-field and Curie–Weiss temperatures (S + 1)/S times as large as these classical ones.", "With a U the couplings and magnons may still be too strong. Classical spins order too low, which can hide that in the temperature.", "The values leave out spin–orbit coupling.", "The remaining notes are on the crystal's structure and ground state.", "In our tests on five chlorides and bromides, the gap in r²SCAN with a U was up to 1.5 eV too narrow.", "r²SCAN+U+rVV10 can choose the wrong magnetic order, or give one to a crystal that really has none."], "caution": "Some of these results are doubtful; see the notes after them.", "structure": {"cell": {"a": 15.511, "b": 4.181, "c": 7.278, "beta": 117.81}, "sites": [["Mn", "2a", 0, 0, 0], ["Ge", "2d", 0, 0.5, 0.5], ["I", "4i", 0.1251, 0, 0.799], ["I", "4i", 0.3773, 0, 0.7173]], "relaxed_in": "r²SCAN+U+rVV10 (U = 1.7 eV on Mn)", "starting_structure": "a calculated one from the Alexandria database"}, "values": {"neel_temperature_K": null, "mean_field_temperature_K": null, "curie_weiss_temperature_K": -3.5, "model_keeps_the_order": null, "magnon_bandwidth_meV": null, "mean_spins_with_what_they_induce_μB": {"Mn": 5.0}, "chief_couplings": [{"pair": "Mn–Mn", "distance_Å": 4.18, "neighbours": 2, "spins": "parallel", "J_meV": 0.63}, {"pair": "Mn–Mn", "distance_Å": 7.28, "neighbours": 2, "spins": "opposed", "J_meV": -0.12}, {"pair": "Mn–Mn", "distance_Å": 8.03, "neighbours": 4, "spins": "parallel", "J_meV": -0.1}, {"pair": "Mn–Mn", "distance_Å": 8.05, "neighbours": 4, "spins": "opposed", "J_meV": -0.1}, {"pair": "Mn–Mn", "distance_Å": 8.36, "neighbours": 2, "spins": "parallel", "J_meV": -0.21}, {"pair": "Mn–Mn", "distance_Å": 8.39, "neighbours": 4, "spins": "opposed", "J_meV": -0.18}]}, "ground_state": {"method": "r²SCAN+U+rVV10", "program": "dft", "energy_above_hull_meV_per_atom": 1, "magnetic_order": "antiferromagnetic"}, "notes_on_the_results": {"notes": ["They are fitted to E = −Σ J e·e over pairs of unit vectors, so a positive J favours parallel spins. There are 6 couplings, out to 8.4 Å, which take in those of longer bonds. The fit misses the energies by 0.09 meV per spin, where those energies span 2.0 meV per spin. So large a misfit could hide weak couplings that matter, so the results are rough.", "All of one atom's couplings add up to: Mn +1.80 meV. In such a sum each counts as positive where it favours this order. In the model, parallel spins lie 1.4 meV per spin above this order, with the structure held.", "Cooled in UppASD, the model ends in a spiral or canted state, 0.04 meV per spin below this order. That gain is 4.1% of the cooled state's energy. In that state the Mn–Mn pairs at 8.03 Å that are parallel in this order have a mean cosine of −0.22, and the Mn–Mn pairs at 8.05 Å that are opposed in this order have a mean cosine of −0.22. The gain is under twice what the fit misses its own energies by, so it doesn't show which state is really lower.", "In a classical Monte Carlo (UppASD) the cooled state orders at 3.5 K, against 7.2 K in mean field. Since that state isn't the collinear order that was calculated, neither of its temperatures is given as a value."]}, "run_times": {"this_property": ["r²SCAN+U+rVV10 single point, 16 runs (spin-polarised): from 8 s (12 atoms, 36 k-points) to 29 s (24 atoms, 12 k-points) on 16 vCPUs, summing to 4.6 min.", "r²SCAN+U+rVV10 single point, 2 runs (12 atoms, 24 k-points, spin-polarised): 14 to 30 s each on 4 vCPUs (Intel Xeon).", "UppASD, classical Heisenberg Monte Carlo temperature scan with the model's ground state (2 spins and 18 couplings per cell, supercells of some thousands of spins): 55 s on 16 vCPUs (AMD EPYC).", "Together these used 91 vCPU-minutes."]}}